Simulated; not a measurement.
{"formula": "Y2FeC4", "space_group": "Ibam", "property": "surface energy and work function", "of": {"face": "(0 1 0)", "termination": "Y, with C at 0.15 Å beneath it as cut"}, "method": {"name": "r²SCAN on a slab", "program": "dft", "known_error": "In our r²SCAN tests on four faces of Fe and Ni, work functions were 0.25 to 1.0 eV too low, and Fe's mean surface energy matched measurement; other magnets' are untested."}, "notes": ["Those differ slightly, which adds to the error of any difference between the runs, and can by itself fail a check.", "The slab was started in the crystal's magnetic order, and no other was tried at the face.", "The surface stress is rough: in our test on one face of a metal, it went from 0.8 to 1.9 N/m with the mesh and the thickness.", "The moments are sizes, for each element's outermost atoms, however deep those lie. Each is within a sphere whose radius is about 0.4 of its atom's shortest bond, so a change in that bond at the face changes the value by that alone.", "The cut breaks 21.4 Y–C (2.57 to 2.69 Å) and 10.7 Y–Y (3.51 Å) bonds per nm², for the two new faces together.", "The slab is bare and stoichiometric. A learned potential (PET-OMat) chose its cut and starting positions, from which r²SCAN relaxed it. A reconstruction may have been missed, and no other thickness was tried.", "The remaining notes are on the crystal's structure and ground state.", "r²SCAN puts the magnetic metals Cr, Fe and Co too low in energy beside many of their compounds, so one that has been made can seem unstable, most of all where that element is among its competing phases."], "caution": "The crystal's structure or ground state is in some doubt; see the notes after the results.", "values": {"surface_energy_J_per_m2": 0.96, "work_function_eV": 2.27, "tensile_surface_stress_averaged_over_directions_N_per_m": 2.1, "outer_atoms_move_out_from_slab_middle_A": {"Y": -0.12}, "moment_within_spheres_of_topmost_atoms_μB": {"Fe": 0.61}, "their_moment_within_spheres_in_the_crystal_μB": {"Fe": 0.51}}, "structure": {"cell": {"a": 7.452, "b": 9.663, "c": 5.009}, "sites": [["Y", "8j", 0.1579, 0.3559, 0], ["Fe", "4a", 0, 0, 0.25], ["C", "8j", 0.1638, 0.6286, 0], ["C", "8j", 0.1648, 0.0777, 0]], "relaxed_in": "r²SCAN", "starting_structure": "a calculated one from the Materials Project", "slab": {"atoms": 84, "thickness_A": 14.5, "surface_cell": {"a": 5.01, "b": 14.9, "gamma": 90.0}}}, "ground_state": {"method": "r²SCAN", "program": "dft", "energy_above_hull_meV_per_atom": 6, "magnetic_order": "antiferromagnetic"}, "notes_on_the_results": {"notes": ["The slab has a gap of 0.11 eV, at whose middle the Fermi level is taken.", "The remaining notes are on the crystal's structure and ground state.", "DFT often gives a metal weak moments that the real one lacks, so this one's may not be real."]}, "run_times": {"this_property": ["The learned potential PET-OMat, first guess at the structure, which DFT may not use (28 atoms): 7 s on 4 vCPUs (AMD EPYC).", "The learned potential PET-OMat, screening and relaxations of candidate slabs, 4 runs: from 2.2 min (at most 96 atoms, 1 face) to 4.4 min (at most 181 atoms, 5 faces) on 16 vCPUs, summing to 12 min.", "r²SCAN relaxation in a fixed cell, 3 runs (spin-polarised, cell with vacuum): from 1.9 min (28 atoms, 64 k-points, 6 steps) to 2.4 min (84 atoms, 24 k-points, 7 steps) on 16 vCPUs (AMD EPYC), summing to 6.4 min.", "r²SCAN single point, 5 runs (spin-polarised): from 2.4 min (28 atoms, 121 k-points, cell with vacuum) to 5.0 min (84 atoms, 44 k-points, cell with vacuum) on 16 vCPUs (AMD EPYC), summing to 17 min.", "r²SCAN single point with band energies, 2 runs (spin-polarised, cell with vacuum): 3.2 min (28 atoms, 121 k-points, bands at 26 k-points) and 4.5 min (84 atoms, 44 k-points, bands at 18 k-points) on 16 vCPUs (AMD EPYC).", "r²SCAN relaxation in a fixed cell, with its SCF unconverged (84 atoms, 18 k-points, spin-polarised, cell with vacuum): 35 min on 16 vCPUs (AMD EPYC).", "r²SCAN relaxation in a fixed cell (84 atoms, 18 k-points, spin-polarised, cell with vacuum, 9 steps): 6.1 h on 32 vCPUs (Intel Xeon).", "r²SCAN single point (84 atoms, 45 k-points, spin-polarised, cell with vacuum): 15 min on 32 vCPUs (AMD EPYC).", "Together these used 226 vCPU-hours.", "These runs were for 3 cuts of its faces together."]}}